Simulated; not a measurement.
{"formula": "Hf2CoSi2", "space_group": "C2/m", "property": "orbital make-up of the electronic states", "method": {"name": "r²SCAN, with Löwdin's projections of the states", "program": "our DFT code", "known_error": "In our tests on 61 crystals, our DFT code and VASP agreed within 0.05 eV on a centre and 1 point on a share nine times in ten, but another choice of orbitals often changes a share by 10 to 60% of itself, and typically moves a centre by 0.1 eV, or by 0.3 for an early metal's d and 0.7 for a metal's p."}, "notes": ["Our DFT code projects the states on free atoms' orbitals, made orthogonal by Löwdin's method, and our own script averages over energy, so counts and shares are approximate.", "A shell's centre is the mean energy of the middle 80% of its filled states, over all its element's atoms, and its marks are the means around their 10% and 90% points. Its count includes its share of the bonds, so a formally empty shell has one too.", "Energies are from the Fermi level, and states are counted down to −12 eV, or −17 for Hf 5d and Si 3p. A shell may have gaps between its marks, so its centre is a mean and needn't be a level. Weight in a distant band can pull a mark far out, and the centre too.", "Densities of states are of both spins, and are converged to about 5%, except beside narrow peaks and in dips. Those at the Fermi level are averaged over about 0.1 eV, so beside a steep edge they take in its tail.", "The rest of the states lies in shells that aren't named, such as most elements' outer s, or in no orbital, as between the atoms. Most metals' empty p shells aren't projected on, so their neighbours' counts and shares take in part of that weight.", "These states are calculated without spin–orbit coupling, which would split Hf 5d.", "The remaining notes are on the crystal's structure and ground state.", "r²SCAN can give a metal moments that are too large, or that the real one lacks, and can choose the wrong order."], "values": {"filled_shells": {"Hf 5d": {"electrons_per_atom": 3.2, "centre_eV": -2.68, "lower_mark_eV": -7.2, "upper_mark_eV": -0.6}, "Co 3d": {"electrons_per_atom": 8.0, "centre_eV": -2.32, "lower_mark_eV": -4.2, "upper_mark_eV": -0.9}, "Si 3p": {"electrons_per_atom": 3.0, "centre_eV": -3.89, "lower_mark_eV": -7.1, "upper_mark_eV": -1.6}}, "states_at_the_fermi_level_per_eV_per_atom": 0.33, "mean_states_per_eV_per_atom_in_ranges_from_the_fermi_level": {"−1.5 to 0 eV": 0.61, "−0.3 to 0 eV": 0.32, "0 to 0.3 eV": 0.53, "0 to 1.5 eV": 0.44}, "shares_at_the_fermi_level_percent": {"Hf 5d": 53, "Co 3d": 29, "Si 3p": 12, "the rest": 6}, "states_at_the_fermi_level_per_eV_per_atom_of_its_element": {"Hf 5d": 0.44, "Co 3d": 0.49, "Si 3p": 0.097}}, "structure": {"cell": {"a": 9.708, "b": 3.882, "c": 9.315, "beta": 118.5}, "sites": [["Hf", "4i", 0.0025, 0, 0.1756], ["Hf", "4i", 0.1868, 0, 0.5998], ["Co", "4i", 0.275, 0, 0.1277], ["Si", "4i", 0.3558, 0, 0.9301], ["Si", "4i", 0.4864, 0, 0.6235]], "relaxed_in": "r²SCAN", "starting_structure": "a calculated one, made by putting other elements into a structure from the Materials Project or the Crystallography Open Database and relaxing it with the learned potential PET-OMat"}, "ground_state": {"method": "r²SCAN", "program": "our DFT code", "energy_above_hull_meV_per_atom": 0, "magnetic_order": "antiferromagnetic"}, "notes_on_the_results": {"notes": ["Within 1.5 eV of the Fermi level the density of states, per eV and atom and averaged over about 0.1 eV, is highest (0.88) at the lower end of that range. Within 1.5 eV of the Fermi level it is lowest (0.26) at +1.25 eV."]}, "run_times": {"this_property": ["Our DFT code, r²SCAN single point with density of states (20 atoms, 180 k-points, 1,088-point k-mesh for the density of states, spin-polarised): 5.5 min on 16 vCPUs (AMD EPYC)."]}}